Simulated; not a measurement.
{"formula": "Bi3AlO6", "space_group": "Cmc2_1", "property": "electronic permittivity and Born charges", "method": {"name": "HSE06 perturbation theory, with the ions held, on the structure from r²SCAN", "program": "dft", "known_error": "In our tests of HSE06 on 19 crystals without moments, the electronic permittivity was typically 2% from the measured one, and at worst 35% too low."}, "notes": ["Those differ slightly, which adds to the error of any difference between the runs, and can by itself fail a check.", "The indices and the reflectance, at normal incidence, hold well below the gap and above the vibrations, and the polarisability is by Clausius and Mossotti's relation. A single permittivity is a mean over directions, and the single index and the reflectance follow from the mean electronic permittivity. The principal indices are listed lowest first, and the birefringence is their spread.", "Tensors have x along a and y in the plane of a and b, and a Born tensor is that of the atom at its site's listed position, with a row for each direction of the field. An element's sites are numbered in the structure's order.", "The values leave out spin–orbit coupling.", "The remaining notes are on the crystal's structure and ground state.", "With spin–orbit coupling a gap in r²SCAN is usually too narrow, so it needn't be nearer the real one than the gap without."], "caution": "Some of these results are doubtful; see the notes after them.", "values": {"electronic_permittivity": 5.24, "refractive_index": 2.29, "principal_refractive_indices": [2.275, 2.277, 2.315], "birefringence": 0.04, "reflectance_below_the_gap": 0.154, "electronic_polarisability_Å3_per_formula_unit": 20.9, "electronic_permittivity_tensor": [[5.36, 0, 0], [0, 5.18, 0], [0, 0, 5.18]], "born_charges_e": [{"site": "Bi1", "mean": 4.4, "tensor": [[4.31, 0, 0], [0, 4.43, 0.33], [0, -0.2, 4.45]]}, {"site": "Bi2", "mean": 4.79, "tensor": [[5.16, 0.44, 0.12], [0.49, 4.7, -0.27], [0.55, -0.27, 4.5]]}, {"site": "Al", "mean": 2.56, "tensor": [[2.5, 0, 0], [0, 2.01, 0.16], [0, 0.21, 3.18]]}, {"site": "O1", "mean": -2.65, "tensor": [[-2.29, 0, 0], [0, -2.8, -0.33], [0, -0.03, -2.86]]}, {"site": "O2", "mean": -2.77, "tensor": [[-3.21, 0, 0], [0, -2.55, 0.69], [0, 0.27, -2.56]]}, {"site": "O3", "mean": -2.66, "tensor": [[-2.43, 0.51, 0.44], [0.36, -2.89, -0.98], [0.44, -0.86, -2.65]]}, {"site": "O4", "mean": -2.9, "tensor": [[-3.39, -0.19, -1.18], [-0.32, -2.35, -0.16], [-0.63, 0.02, -2.95]]}]}, "structure": {"cell": {"a": 9.379, "b": 11.699, "c": 5.453}, "sites": [["Bi", "4a", 0, 0.1037, 0], ["Bi", "8b", 0.1919, 0.3851, -0.0128], ["Al", "4a", 0, 0.3031, 0.5456], ["O", "4a", 0, 0.2757, 0.2301], ["O", "4a", 0, 0.4387, 0.6906], ["O", "8b", 0.1574, 0.246, 0.6874], ["O", "8b", 0.1538, 0.028, 0.2507]], "relaxed_in": "r²SCAN", "starting_structure": "a calculated one from the Alexandria database"}, "ground_state": {"method": "r²SCAN", "program": "dft", "energy_above_hull_meV_per_atom": 85, "magnetic_order": "none"}, "notes_on_the_results": {"notes": ["The field's k-mesh was a little too coarse. So HSE06's response is corrected by two thirds of the change that r²SCAN shows from that mesh to a converged one, since HSE06's electronic permittivity changed by about that share in our tests. Uncorrected, the mean electronic permittivity is 5.07.", "The structure's stability wasn't tested in HSE06. In r²SCAN a vibration at Γ is imaginary, at 121i cm⁻¹.", "The remaining notes are on the crystal's structure and ground state.", "Without spin–orbit coupling, a wide gap in r²SCAN of an oxide of Bi is typically within about 10% of the measured edge of absorption."]}, "run_times": {"this_property": ["HSE06 single point (20 atoms, 8 k-points): 22 s on 16 vCPUs (AMD EPYC).", "HSE06 DFPT permittivity and Born charges with their ground state (20 atoms, 8 k-points): 6.4 min on 16 vCPUs (AMD EPYC).", "r²SCAN DFPT permittivity and Born charges with their ground state (20 atoms, 8 k-points): 1.8 min on 4 vCPUs (AMD EPYC).", "r²SCAN DFPT permittivity and Born charges with their ground state (20 atoms, 32 k-points, further k-points of its own for the field's response): 37 s on 4 vCPUs (Intel Xeon 6975P-C).", "Together these used 2.0 vCPU-hours."]}}